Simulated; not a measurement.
{"formula": "LaAcCuO4", "space_group": "I4mm", "property": "relaxed structure and formation energy", "method": {"name": "r²SCAN+U (U = 3 eV on Cu)", "program": "dft", "known_error": "On oxides, oxysalts and halides of mono- and divalent Cu in our tests, each left out of the fit of its elements' energies, it missed measured formation enthalpies by 0.02 eV per atom on average."}, "notes": ["A learned potential took the relaxation's first steps, and DFT finished it. No distortion of lower symmetry was looked for, except any that an order of spins or orbitals brings, so the crystal may be unstable against one.", "The values with spin–orbit coupling rest on a further run, with no atom moved and the spins started along c. All the others leave it out.", "The hull is built from a list of measured and predicted phases of these elements, in the same method. Most of those were relaxed by a learned potential and then loosely by DFT, which in a few left the potential's cell as it was.", "The energies of the metals with a U, and of O₂, F₂ and Cl₂, each have a shift that is fitted to measured formation enthalpies.", "A label such as O1 counts that element's sites, in the structure's order.", "The formation energy is relative to double hcp La, Cu's fitted energy, fcc Ac and O₂'s fitted energy.", "Our list of phases has no other structure of this formula, so none was compared.", "Actinium has no stable isotope, so this crystal is radioactive.", "Its gap is called direct or indirect in the zone of the magnetic cell, which is twice as large as the crystal's primitive cell and folds its bands.", "In our tests on ten oxides and oxychlorides of divalent Cu, the gap in r²SCAN with a U missed measured ones by 0.4 eV on average, and was from 1.0 too narrow to 0.4 too wide.", "r²SCAN+U can choose the wrong magnetic order, or give one to a crystal that really has none."], "caution": "Some of these results are doubtful; see the notes after them.", "values": {"formation_energy_eV_per_atom": -2.908, "energy_above_hull_meV_per_atom": 17, "band_gap_eV": 1.61, "gap_is_direct": false, "least_direct_gap_eV": 1.72, "density_g_per_cm3": 8.32, "volume_Å3_per_atom": 14.07, "magnetic_order": "antiferromagnetic", "kind_of_order_is_decided_in_this_method": true, "net_moment_μB_per_formula_unit": 0.0, "formation_energy_with_spin_orbit_eV_per_atom": -2.906, "band_gap_with_spin_orbit_eV": 1.6, "dimensions_of_bonding": 3, "is_polar": true, "nearest_neighbours_Å": {"Cu–O": 1.91, "La–O": 2.36, "Ac–O": 2.44}, "neighbours": {"La": "9 O (1 at 2.36, 4 at 2.63 and 4 at 2.76 Å)", "Cu": "6 O (4 at 1.91, 1 at 2.33 and 1 at 2.62 Å) [CuO₆ octahedron, uneven bonds]", "Ac": "9 O (1 at 2.44, 4 at 2.71 and 4 at 2.78 Å)", "O1": "1 La at 2.36 Å, 1 Cu at 2.62 Å and 4 Ac at 2.78 Å", "O2": "1 Cu at 2.33 Å, 1 Ac at 2.44 Å and 4 La at 2.76 Å", "O3": "2 Cu at 1.91 Å (177° apart), 2 La at 2.63 Å and 2 Ac at 2.71 Å"}, "shortest_distances_of_other_pairs_Å": {"La–Cu": 3.23, "Cu–Ac": 3.34, "La–Ac": 3.73, "La–La": 3.82, "Cu–Cu": 3.82, "Ac–Ac": 3.82}, "lowest_mixture_of_other_formulas": [{"formula": "Ac2CuO4", "space_group": "I4/mmm", "share_of_atoms": 0.5, "formation_energy_eV_per_atom": -2.903, "structure_is_from": "our own calculations"}, {"formula": "La2CuO4", "space_group": "I4/mmm", "share_of_atoms": 0.5, "formation_energy_eV_per_atom": -2.946, "structure_is_from": "the Materials Project"}], "energy_above_that_mixture_meV_per_atom": 17}, "structure": {"cell": {"a": 3.822, "c": 13.483}, "sites": [["La", "2a", 0, 0, 0], ["Cu", "2a", 0, 0, 0.3694], ["Ac", "2a", 0, 0, 0.7235], ["O", "2a", 0, 0, 0.1754], ["O", "2a", 0, 0, 0.5425], ["O", "4b", 0, 0.5, 0.366]], "relaxed_in": "r²SCAN+U (U = 3 eV on Cu)", "before_relaxation": {"source": "a calculated one from the Alexandria database", "space_group": "I4mm", "cell": {"a": 3.84, "c": 13.527}, "sites": [["La", "2a", 0, 0, 0], ["Cu", "2a", 0, 0, 0.3695], ["Ac", "2a", 0, 0, 0.7232], ["O", "2a", 0, 0, 0.1738], ["O", "2a", 0, 0, 0.5432], ["O", "4b", 0, 0.5, 0.3656]]}}, "notes_on_the_results": {"notes": ["Through its 9 O, La shares faces with 4 La, 4 Cu and 1 Ac, edges with 4 Ac, and corners with 4 La, 1 Cu and 4 Ac. Through its 6 O, Cu shares faces with 4 La and 4 Ac, and corners with 1 La, 4 Cu (Cu–O–Cu 177°) and 1 Ac. Through its 9 O, Ac shares faces with 1 La, 4 Cu and 4 Ac, edges with 4 La, and corners with 4 La, 1 Cu and 4 Ac.", "Occupations of the d shells' natural orbitals, out of 1 for each spin, with U = 3 eV on Cu: Cu, majority 1.00, 0.99 × 2, 0.98, 0.97 and minority 1.00, 0.99 × 2, 0.98, 0.41.", "The electrons with a U may settle in several states, and this is the lowest that a search found in this cell."]}, "run_times": {"relaxation_and_ground_state": ["The learned potential PET-MAD, first guess at the structure, which DFT may not use (7 atoms): 11 s on 4 vCPUs (Intel Xeon).", "r²SCAN+U single point, 9 runs: from 11 s (7 atoms, 288 k-points, light settings) to 1.8 min (14 atoms, 144 k-points, spin-polarised, light settings) on 4 vCPUs, summing to 6.7 min.", "r²SCAN+U single point, 2 runs (14 atoms, spin-polarised): 51 s (144 k-points, light settings) and 57 s (200 k-points) on 16 vCPUs (Intel Xeon).", "r²SCAN+U search for the lowest filling of the orbitals, 2 runs (spin-polarised, light settings): 22 s (14 atoms, 3×3×3 k-mesh) and 35 s (7 atoms, 32 k-points) on 4 vCPUs (AMD EPYC).", "r²SCAN+U relaxation, 2 runs (7 atoms, spin-polarised): 1.8 min (400 k-points, 9 steps) and 2.7 min (972 k-points, 8 steps) on 16 vCPUs (Intel Xeon).", "r²SCAN+U single point with band energies, 2 runs (14 atoms, 200 k-points, spin-polarised): 43 s (bands at 20 k-points) and 59 s (bands at 60 k-points) on 16 vCPUs (Intel Xeon).", "r²SCAN+U single point with band energies (14 atoms, 36 k-points, bands at 12 k-points, spin-polarised): 47 s on 4 vCPUs (AMD EPYC).", "r²SCAN+U+SOC single point with band energies (14 atoms, 36 k-points, bands at 12 k-points): 82 s on 16 vCPUs (Intel Xeon).", "Together these used 3.1 vCPU-hours."]}}